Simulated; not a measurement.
{"formula": "V4InSnC2", "space_group": "P-6m2", "property": "relaxed structure and formation energy", "method": {"name": "r²SCAN", "program": "dft", "known_error": "On magnetic metals in our tests, it missed measured formation enthalpies by 0.08 eV per atom and volumes by 2% on average. Its competing phases and elements may have used any of our builds. Put on one zero, their energies agreed within 0.13 meV per atom in nine of ten, but about one magnetic run in fifty ended in another state."}, "notes": ["A learned potential took the relaxation's first steps, and DFT finished it. No distortion of lower symmetry was looked for, except any that an order of spins or orbitals brings, so the crystal may be unstable against one.", "The values with spin–orbit coupling rest on a further run, with no atom moved and the spins started along c. All the others leave it out.", "The hull is built from a list of measured and predicted phases of these elements, in the same method. Most of those were relaxed by a learned potential and then loosely by DFT, which in a few left the potential's cell as it was.", "In our tests the cohesive energies of 22 transition metals missed by 0.4 eV per atom on average, and a compound carries its elements' errors in proportion.", "The states at the Fermi level are averaged over about 0.1 eV.", "A label such as V1 counts that element's sites, in the structure's order.", "Our list of phases has no other structure of this formula, so none was compared.", "r²SCAN puts grey tin, the reference for Sn, about 0.1 eV per atom too far below white tin, the metal (against the real difference in Mehl et al., arXiv:2010.07168). So a metal's formation energy can be about 0.1 eV too high for each Sn atom, as our fit to measured intermetallics also finds, with a wide scatter. That changes its energy above the hull only where elemental Sn is a competing phase."], "caution": "Some of these results are doubtful; see the notes after them.", "structure": {"cell": {"a": 3.047, "c": 13.273}, "sites": [["V", "2g", 0, 0, 0.3307], ["V", "2h", "1/3", "2/3", 0.1748], ["In", "1a", 0, 0, 0], ["Sn", "1d", "1/3", "2/3", 0.5], ["C", "2i", "2/3", "1/3", 0.2517]], "relaxed_in": "r²SCAN", "before_relaxation": {"source": "a calculated one from the Open Quantum Materials Database", "space_group": "P-6m2", "cell": {"a": 3.06, "c": 13.289}, "sites": [["V", "2g", 0, 0, 0.3296], ["V", "2h", "1/3", "2/3", 0.1744], ["In", "1a", 0, 0, 0], ["Sn", "1d", "1/3", "2/3", 0.5], ["C", "2i", "2/3", "1/3", 0.2514]]}}, "values": {"formation_energy_eV_per_atom": -0.403, "energy_above_hull_meV_per_atom": 31, "cohesive_energy_eV_per_atom": 5.35, "band_gap_eV": 0.0, "states_at_fermi_level_per_eV_per_atom": 0.67, "unenhanced_sommerfeld_coefficient_mJ_per_K2_per_mol_of_atoms": 1.57, "density_g_per_cm3": 7.18, "volume_Å3_per_atom": 13.34, "magnetic_order": "antiferromagnetic", "kind_of_order_is_decided_in_this_method": false, "net_moment_μB_per_formula_unit": 0.0, "formation_energy_with_spin_orbit_eV_per_atom": -0.404, "band_gap_with_spin_orbit_eV": 0.0, "states_at_fermi_level_with_spin_orbit_per_eV_per_atom": 0.66, "dimensions_of_bonding": 3, "is_polar": false, "nearest_neighbours_Å": {"V–C": 2.03, "V–Sn": 2.85, "V–In": 2.91}, "neighbours": {"V1": "3 C at 2.05 Å, 9 V (3 at 2.72 and 6 at 3.05 Å) and 3 Sn at 2.85 Å", "V2": "3 C at 2.03 Å, 9 V (3 at 2.72 and 6 at 3.05 Å) and 3 In at 2.91 Å", "In": "6 V at 2.91 Å and 6 In at 3.05 Å [anticuboctahedron]", "Sn": "6 V at 2.85 Å and 6 Sn at 3.05 Å [anticuboctahedron]", "C": "6 V (3 at 2.03 and 3 at 2.05 Å) [CV₆ octahedron, angles 83 to 97°]"}, "lowest_mixture_of_other_formulas": [{"formula": "V2InC", "space_group": "P6_3/mmc", "share_of_atoms": 0.5, "formation_energy_eV_per_atom": -0.438, "structure_is_from": "the Materials Project"}, {"formula": "V2C", "space_group": "Pnma", "share_of_atoms": 0.375, "formation_energy_eV_per_atom": -0.572, "structure_is_by_analogy": true}, {"formula": "Sn", "share_of_atoms": 0.125}], "energy_above_that_mixture_meV_per_atom": 31}, "notes_on_the_results": {"notes": ["Through its 3 C, each V shares edges with 3 V, and corners with 9 V (V–C–V 96 to 179°). That count leaves out In and Sn.", "The formation energy is relative to bcc V, tetragonal In, grey Sn and graphite.", "The V₂C in the mixture lies 9 meV per atom below a measured form, which is in space group Pbcn (COD 1533881).", "The magnetic order is undecided, since the lowest states are too close to rank with confidence. DFT often gives a metal weak moments that the real one lacks, so this one's may not be real."]}, "run_times": {"relaxation_and_ground_state": ["The learned potential PET-OMat, first guess at the structure, which DFT may not use (8 atoms): 7 s on 4 vCPUs (AMD EPYC).", "r²SCAN single point, 15 runs: from 8 s (8 atoms, 432 k-points, light settings) to 41 s (16 atoms, 288 k-points, spin-polarised, light settings) on 4 vCPUs (AMD EPYC), summing to 5.5 min.", "r²SCAN single point, 15 runs (spin-polarised): from 13 s (16 atoms, 288 k-points, light settings) to 35 s (16 atoms, 512 k-points) on 16 vCPUs (AMD EPYC), summing to 4.8 min.", "r²SCAN relaxation, 3 runs (spin-polarised): from 12 s (8 atoms, 432 k-points, 6 steps) to 39 s (16 atoms, 512 k-points, 5 steps) on 16 vCPUs (AMD EPYC), summing to 81 s.", "r²SCAN single point with band energies (16 atoms, 512 k-points, bands at 240 k-points, spin-polarised): 69 s on 16 vCPUs (AMD EPYC).", "r²SCAN single point with density of states (16 atoms, 120 k-points, 960-point k-mesh for the density of states, spin-polarised): 37 s on 16 vCPUs (AMD EPYC).", "r²SCAN+SOC single point with density of states (16 atoms, 120 k-points, 960-point k-mesh for the density of states): 93 s on 16 vCPUs (AMD EPYC).", "Together these used 2.9 vCPU-hours."]}}